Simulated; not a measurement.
{"formula": "Sc3CrO6", "space_group": "R-3", "property": "the electronic and static permittivities, Born charges and optical vibrations at Γ", "method": {"name": "the dielectric response, starting from the crystal as relaxed in PBEsol", "program": "our DFT code", "run_in": "PBEsol", "as_run": ["Our DFT code calculated the response to a field and the vibrations at Γ by perturbation theory in PBEsol, for the relaxed crystal, in its magnetic order and averaged over that order's domains."], "by_quantity": ["birefringence: PBEsol, of the electrons alone, at long wavelengths; in size", "refractive index: PBEsol, of the electrons alone, at long wavelengths"], "in_general": "Perturbation theory gives the electronic permittivity and, except in most magnets, the Born charges. Where it can't take the ground state's functional, another stands in. Harmonic vibrations give the ions' part. Against measurements, r²SCAN's electronic permittivity was typically 5% off (HSE06's 2%), at worst 31% high or 66% low, and the top frequency 3%. Across 120 crystals, r²SCAN's static permittivity was typically 4% off below 20, and 21% above. Our DFT code gives the electrons' response and force constants. A repeat uses VASP. Our own scripts take slopes where runs give only forces or Berry phases, impose symmetry and sum rules, find the modes, and apply Gonze and Lee's formulas."}, "notes": ["Our DFT code calculated the response to a field and the vibrations at Γ by perturbation theory in PBEsol, for the relaxed crystal, in its magnetic order and averaged over that order's domains."], "structure": {"cell": {"a": 8.729, "c": 10.146}, "sites": [["Sc", "18f", 0.0431, 0.2676, 0.2042], ["Cr", "3a", 0, 0, 0], ["Cr", "3b", 0, 0, 0.5], ["O", "18f", 0.0248, 0.2083, 0.401], ["O", "18f", 0.0276, 0.1867, 0.8791]], "relaxed_in": "PBEsol", "starting_structure": "a calculated one from the Alexandria database"}, "values": {"electronic_permittivity": 5.21, "static_permittivity": 14.6, "refractive_index": 2.283, "birefringence": 0.023, "lowest_optical_vibration_at_Γ_in_cm⁻¹": 160, "highest_vibration_at_Γ_without_the_longitudinal_shift_in_cm⁻¹": 679, "highest_vibration_at_Γ_with_the_longitudinal_shift_in_cm⁻¹": 709}, "notes_on_the_results": {"notes": ["Electronic permittivity ε∞, with the ions held: 5.25 in the plane of a and b and 5.14 along c, with a mean of 5.21. Well below the gap and above the vibrations, the mean gives a refractive index of 2.283, and the birefringence is 0.023, with the lower index for a field along c.", "Born charges in e, as means over directions: Sc +3.82, Cr1 +2.89 (principal values +2.53, +2.53 and +3.62), Cr2 +3.03 (principal values +2.20, +3.45 and +3.45), O1 −2.40 (principal values −3.13, −2.11 and −1.97), O2 −2.41 (principal values −3.12, −2.45 and −1.66).", "Static permittivity, with the ions free and the cell held: 14.9 in the plane of a and b and 14.0 along c, with a mean of 14.6. Of the 9.39 that the ions add to the mean, 1.52 comes from the vibration at 307 cm⁻¹ (kinetic energy 35% O, 33% Sc and 32% Cr), 1.36 from that at 423 cm⁻¹ (60% O, 27% Cr and 13% Sc) and 1.24 from that at 394 cm⁻¹ (63% O, 20% Sc and 17% Cr). The lowest vibration that adds 0.1 or more is at 237 cm⁻¹ (65% Sc, 18% O and 17% Cr), and adds 0.13. The polar vibrations' mean frequency, weighted by what each adds and taken over inverse squares, is 376 cm⁻¹.", "Optical vibrations at Γ, without the longitudinal shift, run from 160 to 679 cm⁻¹, and number 57. The lowest one's kinetic energy is 58% Sc, 30% O and 13% Cr, and the highest one's 98% O. With the field that a long polar wave brings, the highest frequency in any direction is 709 cm⁻¹, and that vibration's kinetic energy is 73% O and 20% Sc."]}, "run_times": {"this_calculation": ["Our DFT code, PBEsol DFPT Γ-point phonons, permittivity and Born charges with their ground state (40 atoms, 50 k-points, 144-point k-mesh for the field's response in a reduced basis, spin-polarised): 59 min on 32 vCPUs (AMD EPYC)."]}}